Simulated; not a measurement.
{"formula": "Lu2SiAt2", "space_group": "R-3m", "property": "effective masses", "method": {"name": "r²SCAN+rVV10 without spin–orbit coupling or phonons, as the bare bands' conductivity masses, averaged over each edge's carriers at 300 K", "program": "The DFT code and BoltzTraP2 26.3.1", "known_error": "In our tests on two lead chalcogenides, of whose gaps spin–orbit coupling takes much, masses without it were about four times the measured ones or more."}, "notes": ["A carrier's mass is the harmonic mean over directions.", "The distance to the next band is the least at one k-point, among the states within 0.1 eV of the edge.", "Spin–orbit coupling splits a degenerate valence top, and can make the holes' density-of-states mass lighter.", "Coordinates of k are in the reciprocal axes of the conventional cell.", "The remaining notes are on the crystal's structure and ground state.", "Nearly all the compounds of At from which the hull is built are copies of like elements' compounds, so a missing competing phase is likelier than usual.", "Spin–orbit coupling, left out unless a result names it, is strong in At. In our r²SCAN tests it raised four astatides' formation energies by 0.2 eV per At atom, lowered KAtF₄'s by as much, and narrowed the astatides' gaps by up to 0.9 eV.", "With spin–orbit coupling a gap in r²SCAN+rVV10 is usually too narrow, so it needn't be nearer the real one than the gap without."], "caution": "Some of these results are doubtful; see the notes after them.", "structure": {"cell": {"a": 4.157, "c": 31.943}, "sites": [["Lu", "6c", 0, 0, 0.3794], ["Si", "3a", 0, 0, 0], ["At", "6c", 0, 0, 0.222]], "relaxed_in": "r²SCAN+rVV10", "starting_structure": "a guess, made by putting other elements into a structure that a learned potential had relaxed, and scaling its cell"}, "values": {"electron_mass_mₑ": 0.33, "electron_masses_by_direction_mₑ": {"in the ab plane": 0.22, "along c": 5.3}, "electron_density_of_states_mass_mₑ": 1.6, "effective_density_of_conduction_states_at_300_K_per_cm3": 5e+19, "conduction_bottom_at": "zone-boundary point k = (0.5, 0, 0.5)", "distance_to_the_next_conduction_band_eV": 2.54, "hole_mass_mₑ": 0.6, "hole_masses_by_direction_mₑ": {"in the ab plane": 0.42, "along c": 4.9}, "hole_density_of_states_mass_mₑ": 1.3, "effective_density_of_valence_states_at_300_K_per_cm3": 3.8e+19, "valence_top_at": "Γ", "distance_to_the_next_valence_band_eV": 0.0}, "ground_state": {"method": "r²SCAN+rVV10", "program": "dft", "energy_above_hull_meV_per_atom": 0, "magnetic_order": "none"}, "notes_on_the_results": {"notes": ["Spin–orbit coupling, which is left out, takes much of HSE06's gap, so the real masses may be far from these, and even several times lighter.", "Two bands meet at the valence top, to within 5 meV.", "With spin–orbit coupling HSE06 leaves little or no gap, so the real crystal may be a semimetal without these band edges.", "The remaining notes are on the crystal's structure and ground state.", "In r²SCAN+rVV10, a gap as narrow as this crystal's is often half the real one, or less.", "Spin–orbit coupling takes the ground state's density of states at the Fermi level from 0.00 to 0.08 per eV per atom."]}, "run_times": {"this_property": ["r²SCAN+rVV10 single point with band energies (5 atoms, 169 k-points, bands at 49 k-points): 17 s on 4 vCPUs (AMD EPYC).", "r²SCAN+rVV10 single point with band energies, 5 runs (5 atoms, 169 k-points): from 13 s (bands at 255 k-points) to 19 s (bands at 320 k-points) on 16 vCPUs (Intel Xeon), summing to 80 s.", "BoltzTraP2, band interpolation and Boltzmann transport (5 atoms, 3 bands, 705 irreducible k-points): 30 s on 4 vCPUs (AMD EPYC).", "Together these used 24 vCPU-minutes."]}}